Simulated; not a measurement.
{"formula": "SrLaFeTiO6", "space_group": "F-43m", "property": "altermagnetism and spin splitting", "method": {"name": "r²SCAN+U (U = 2.5 eV on Fe and 1.4 eV on Ti)", "program": "dft", "known_error": "Its classing of a given order agreed with a second analysis for all 137 antiferromagnets in our tests, so it is as sure as the calculated order and structure."}, "notes": ["In the calculated order, spins are opposed in half of the Fe–Fe pairs at 5.55 Å and in all at 7.84 Å. The real crystal's pattern can be another.", "The remaining notes are on the crystal's structure and ground state.", "In our tests on oxides, the gap in r²SCAN with a U missed measured ones by 0.5 eV on average, and was about as often too wide as too narrow.", "r²SCAN+U can choose the wrong magnetic order, or give one to a crystal that really has none."], "structure": {"cell": {"a": 7.842}, "sites": [["Sr", "4a", 0, 0, 0], ["La", "4b", 0.5, 0.5, 0.5], ["Fe", "4c", 0.25, 0.25, 0.25], ["Ti", "4d", 0.75, 0.75, 0.75], ["O", "24g", 0.5029, 0.25, 0.25]], "relaxed_in": "r²SCAN+U (U = 2.5 eV on Fe and 1.4 eV on Ti)", "starting_structure": "a calculated one from the Materials Project"}, "values": {"is_altermagnet": false, "largest_spin_moment_within_a_sphere_μB": 3.97}, "ground_state": {"method": "r²SCAN+U", "program": "dft", "energy_above_hull_meV_per_atom": 43, "magnetic_order": "antiferromagnetic"}, "notes_on_the_results": {"notes": ["It isn't an altermagnet, since a translation takes one spin's atoms to the other's, which makes the two spins' bands the same at every k-point. None of the orders that were searched is one."]}}